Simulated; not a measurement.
{"film": "amorphous MgAl₂O₄", "guest": "Cd", "method": "Plane-wave PAW DFT in our DFT code, at Γ, in fixed periodic cells with one added atom of the guest. Many starts were proposed by a learned potential, and r²SCAN found every structure here, with a cutoff of 330 eV, coarse grids and a held total spin. Energies are single points at those structures, with a free spin and the program's search for lower electronic states, in r²SCAN, r²SCAN+rVV10 and PBEsol at 570 eV, and in HSE06 and DD-PBE0 at 510 eV. (The cutoffs are smooth, and the program's warnings quote their upper ends, 10% higher.) Another method may prefer another site, spin or path than r²SCAN's. DD-PBE0 is PBE0 with 1/ε∞ of exact exchange, here 0.36. A full shell with a wide gap was tested for a magnetic state only in r²SCAN. There is no spin–orbit coupling, and no thermal or zero-point term. A cell's highest filled and lowest empty Kohn–Sham levels are given where they lie at the guest, shifted for its images, which can put them outside the gap.", "cells": "The film is modelled by 6 periodic cells, with no surface, which were chosen from 8 for a low energy and a wide gap. First the learned potential PET-MAD-S 1.6 quenched them from the melt at a median rate of about 60 K/ps, with springs to keep hot anions from pairing. r²SCAN, in an earlier build of our DFT code, then aged each by keeping whichever of over 100 local disturbances lowered it, and r²SCAN+rVV10 relaxed it to zero stress. This record uses 2 of them.", "check_against_measurements": "We found no measured energy of solution or charge level to check these against. Ten ions' bonds in silica, two silicate glasses and As₂Se₃ were a mean of 3.7% from those in X-ray absorption, and mostly too long, which missed our mark of 3%. The measured ions have compensating charges nearby, which these lack, and six are in a glass of another composition.", "known_errors": "Cells scatter by a median 0.14 eV, and in 10 trials another seed's first search moved the stablest energy by a mean of 0.15 eV (each about 6% of a typical one), and at worst by 0.65 eV. In cells four times as large, 9 energies at charge +1 moved by a mean of 0.02 eV (about 1%), 16 at +2 by 0.10 eV (2%), and 10 at higher charges by 0.25 eV (5%), and at worst by 0.53 eV. About a tenth of charged sites have a potential that is centred away from the guest, and can be further off. VASP's r²SCAN, at the same structures, differed from 21 energies of solution by a mean of 0.04 eV (1.5%). A search twice as hard found a site over 0.1 eV lower for 16 of 81 charges, and ended that much higher for 3. Real films have rarer and deeper sites, and other defects, than a few small cells do, and their density may differ.", "film_alone": {"atoms_in_a_cell": {"Al": 30, "Mg": 15, "O": 60}, "density_g_per_cm3": 3.11, "r²SCAN_permittivity_at_Γ_as_a_median_of_three_cells": {"static": 8.49, "optical": 2.79}, "gap_at_Γ_eV": {"r²SCAN": 4.29, "r²SCAN+rVV10": 4.22, "PBEsol": 3.54, "HSE06": 5.33, "DD-PBE0": 7.17}}, "definitions": "An energy of solution is that of moving one atom from its own crystal (hcp Cd, relaxed in each semilocal method on a dense mesh), or from the vacuum, to the lowest site found in a cell. Any electrons go to or from the middle of that method's gap. A real contact sets another Fermi level, and each eV higher adds the charge × 1 eV, so a negative energy needn't mean that the metal dissolves. A charge is the whole cell's, and needn't be the guest's oxidation state. Its images are corrected by Kumagai and Oba's scheme. Charges from 0 to +2 were tried. A learned potential relaxed over 100 starts in a cell, in its voids and its bonds, and at each charge r²SCAN relaxed the lowest few and some others. In cell 1 r²SCAN also started from low sites found there for Zr, Ir and Pd. In cell 2 r²SCAN also started from low sites found there for Sn, Sb and Ag. The guest replaces no atom, so a slow reaction with the film could end lower. A charge has values only if r²SCAN leaves no loose electron, hole or spin in the film in at least half of the cells, though the film's own bonds may take up or give a pair of electrons. A level under 0 or over the gap lies in a band. Two of the film's atoms count as bonded up to 0.33 Å over their covalent radii's sum, unless both are Si, Ge, B or P and they share two or more N, O or C neighbours. A bond is listed as broken or made only if their distance also changes by over 0.5 Å, and a metal's contacts with metals, Si or Ge aren't listed.", "stablest_charge_at_mid-gap": {"r²SCAN": "+2", "r²SCAN+rVV10": "+2", "PBEsol": "+2", "HSE06": "+2", "DD-PBE0": "+2"}, "its_mean_energy_of_solution_eV": {"from_its_crystal": {"r²SCAN": 1.21, "r²SCAN+rVV10": 0.98, "PBEsol": 1.08}, "from_the_free_atom": {"r²SCAN": 0.14, "r²SCAN+rVV10": -0.35, "PBEsol": -0.12, "HSE06": 0.0, "DD-PBE0": -0.51}}, "mean_charge_levels_over_the_valence_edge_eV": {"r²SCAN": {"+2/0": 2.69}, "r²SCAN+rVV10": {"+2/0": 2.67}, "PBEsol": {"+2/0": 2.22}, "HSE06": {"+2/0": 3.52}, "DD-PBE0": {"+2/0": 4.69}}, "methods_agree_on": {"the_stablest_charge": true, "the_sign_from_its_crystal": true, "the_sign_from_the_free_atom": false}, "by_charge": {"0": {"mean_from_its_crystal_eV": {"r²SCAN": 2.29, "r²SCAN+rVV10": 2.11, "PBEsol": 1.98}, "mean_from_the_free_atom_eV": {"r²SCAN": 1.22, "r²SCAN+rVV10": 0.78, "PBEsol": 0.78, "HSE06": 1.72, "DD-PBE0": 1.7}, "r²SCAN_lowest_sites": {"cell 1": {"from_its_crystal_eV": 2.93, "film's_bonds_changed": {"made": {"Mg–O": 1}}, "neighbours_Å": "O 2.25, O 2.42, O 2.52, Al 2.54, Al 2.81, Mg 3.32", "guest's_Bader_charge_e": 0.09, "cell's_moment_μB": 0, "highest_filled_level": {"over_the_film's_valence_edge_eV": 2.33, "share_on_the_guest": 0.36}, "atoms_within_3.6_Å_of_the_guest_xyz": "O -0.93 -0.83 1.87; O -2.12 -0.75 -0.90; O 0.46 2.45 0.32; Al 2.45 -0.64 -0.26; Al -0.87 2.53 -0.89; Al -1.33 -0.26 -2.53; O 2.31 -0.61 1.63; O 1.62 -2.42 -0.17; Al -2.18 -1.79 1.02; O -1.57 1.51 -2.19; O 2.83 1.12 -0.67; O 2.14 -0.96 -2.07; O -2.36 2.07 0.23; Al -3.10 0.56 -0.26; Mg 0.89 -1.64 2.57; Mg 1.95 1.09 -2.46; Al 1.04 -2.42 -2.04; Al 2.20 2.57 0.05; O -0.68 -1.97 -2.67; Al -1.22 0.25 3.26; O -1.66 -3.16 0.03"}, "cell 2": {"from_its_crystal_eV": 1.66, "film's_bonds_changed": "none", "neighbours_Å": "O 2.67, Mg 3.12, Al 3.21", "guest's_Bader_charge_e": 0.18, "cell's_moment_μB": 0, "highest_filled_level": {"over_the_film's_valence_edge_eV": 2.3, "share_on_the_guest": 0.46}, "atoms_within_3.6_Å_of_the_guest_xyz": "O 1.62 2.12 -0.02; O -1.12 0.48 -2.47; O 0.06 1.14 2.56; O 0.13 -2.22 -1.93; O 1.54 0.62 -2.53; Mg 1.94 1.49 1.83; O -2.77 1.30 -0.12; O 2.72 -1.36 -0.65; Mg -3.05 -0.65 0.16; O 0.92 -2.81 1.02; Al -1.18 -1.28 -2.64; Al -1.29 0.03 2.93; Al 2.38 -1.85 1.10; O -2.47 -1.03 2.01; O -2.54 -1.65 -1.46; Al -2.45 1.43 -1.83; Al 2.42 1.76 -1.59; Al 0.51 -3.30 -0.61; Mg 1.86 -1.39 -2.48; O 3.20 -0.13 1.43"}}}, "+1": {"mean_from_its_crystal_eV": {"r²SCAN": 1.83, "r²SCAN+rVV10": 1.62, "PBEsol": 1.63}, "mean_from_the_free_atom_eV": {"r²SCAN": 0.76, "r²SCAN+rVV10": 0.28, "PBEsol": 0.43, "HSE06": 0.96, "DD-PBE0": 0.7}, "r²SCAN_lowest_sites": {"cell 1": {"from_its_crystal_eV": 2.42, "charge_correction_in_that_eV": 0.25, "film's_bonds_changed": {"made": {"Mg–O": 1}}, "neighbours_Å": "O 2.17, O 2.30, O 2.34, Al 2.59", "guest's_Bader_charge_e": 0.68, "cell's_moment_μB": 1.0, "guest's_Hirshfeld_moment_μB": 0.37, "highest_filled_level": {"over_the_film's_valence_edge_eV": 2.06, "share_on_the_guest": 0.36}, "atoms_within_3.6_Å_of_the_guest_xyz": "O -0.98 -0.95 1.69; O 0.40 2.26 0.14; O -1.97 -0.78 -0.98; Al 2.43 -0.75 -0.47; O 2.20 -0.67 1.42; Al -0.93 2.48 -1.06; O 1.55 -2.49 -0.38; Al -2.21 -1.89 0.75; O 2.76 1.02 -0.82; O -1.51 1.35 -2.30; O 1.91 -0.94 -2.24; Mg 0.84 -1.77 2.41; Al -1.41 -0.40 -2.75; O -2.40 2.01 0.06; Al -3.10 0.48 -0.45; Al 2.16 2.48 -0.12; Al -1.27 0.13 3.09; Al 0.96 -2.51 -2.24; Mg 2.03 1.11 -2.66; Mg -0.24 3.10 1.79"}, "cell 2": {"from_its_crystal_eV": 1.23, "charge_correction_in_that_eV": 0.24, "film's_bonds_changed": "none", "neighbours_Å": "O 2.38, O 2.50, O 2.60", "guest's_Bader_charge_e": 0.78, "cell's_moment_μB": 1.0, "guest's_Hirshfeld_moment_μB": 0.47, "highest_filled_level": {"over_the_film's_valence_edge_eV": 1.97, "share_on_the_guest": 0.45}, "lowest_empty_level": {"over_the_film's_valence_edge_eV": 2.78, "share_on_the_guest": 0.39}, "atoms_within_3.6_Å_of_the_guest_xyz": "O 1.51 1.84 0.15; O -1.13 0.27 -2.21; O -0.06 0.85 2.46; O 1.49 0.41 -2.33; O 0.08 -2.35 -1.67; O -2.72 1.06 0.06; O 2.63 -1.53 -0.44; Mg 1.88 1.33 2.09; Al -1.24 -1.50 -2.47; Al 2.39 1.55 -1.42; O 0.81 -2.88 1.21; Al -2.51 1.21 -1.67; Mg -3.13 -0.88 0.33; Mg 1.82 -1.60 -2.27; Al 2.34 -2.07 1.31; Al -1.29 -0.26 3.12; O -2.38 -1.29 2.11; O -2.60 -1.86 -1.29; Al 0.44 -3.48 -0.40; O 3.12 -0.34 1.65; Al 0.21 0.66 -3.53"}}}, "+2": {"mean_from_its_crystal_eV": {"r²SCAN": 1.21, "r²SCAN+rVV10": 0.98, "PBEsol": 1.08}, "mean_from_the_free_atom_eV": {"r²SCAN": 0.14, "r²SCAN+rVV10": -0.35, "PBEsol": -0.12, "HSE06": 0.0, "DD-PBE0": -0.51}, "r²SCAN_lowest_sites": {"cell 1": {"from_its_crystal_eV": 1.36, "charge_correction_in_that_eV": 0.62, "film's_bonds_changed": {"broken": {"Mg–O": 5}, "made": {"Mg–O": 4}}, "neighbours_Å": "O 2.10, O 2.17, O 2.33, O 2.34, O 2.49", "guest's_Bader_charge_e": 1.32, "cell's_moment_μB": 0, "atoms_within_3.6_Å_of_the_guest_xyz": "O 1.70 1.09 -0.54; O -2.08 0.52 0.34; O -1.03 -1.88 0.93; O 0.73 -0.21 2.21; O -0.80 -1.53 -1.80; Al 0.40 -2.01 2.03; Al -2.58 -1.15 0.67; Al 1.07 2.78 -0.34; O 0.72 2.51 1.48; O -0.54 2.75 -1.15; O 2.94 -1.11 0.66; Mg -0.65 -3.12 -0.57; Al 0.64 -1.52 -2.81; O 1.09 -3.03 0.58; O 0.84 0.17 -3.25; Al 3.30 0.67 0.26; Al 0.29 1.17 3.22; O 1.92 -2.31 -1.91; Mg 2.22 1.35 -2.45"}, "cell 2": {"from_its_crystal_eV": 1.07, "charge_correction_in_that_eV": 0.87, "film's_bonds_changed": "none", "neighbours_Å": "O 2.29, O 2.32, O 2.39, O 2.50, O 2.68", "guest's_Bader_charge_e": 1.33, "cell's_moment_μB": 0, "lowest_empty_level": {"over_the_film's_valence_edge_eV": 2.54, "share_on_the_guest": 0.33}, "atoms_within_3.6_Å_of_the_guest_xyz": "O 1.40 1.81 0.21; O -1.15 0.31 -1.99; O -0.18 0.75 2.26; O 0.01 -2.08 -1.37; O 1.43 0.43 -2.23; O 2.49 -1.44 -0.30; O -2.78 1.06 0.15; Al -1.33 -1.45 -2.36; O 0.66 -2.71 1.32; Al 2.34 1.57 -1.34; Mg 1.81 1.35 2.21; Mg 1.76 -1.57 -2.16; Al -2.59 1.24 -1.57; Al 2.26 -2.04 1.45; Mg -3.26 -0.87 0.42; Al 0.34 -3.40 -0.26; O -2.38 -1.32 2.12; Al -1.34 -0.29 3.17; O -2.70 -1.83 -1.20; Al 0.16 0.67 -3.44; O 3.04 -0.32 1.78"}}}}, "run_times": ["the guest's starting places, by geometry alone, 2 runs: 6 to 8 s each on 4 vCPUs (AMD EPYC 9755).", "relaxations with a learned potential, and not DFT, 12 runs (106 atoms): 5 to 26 s each on one shared H100.", "relaxations at each charge, in r²SCAN at the searches' cutoff, in our DFT code, 2 runs (106 atoms): 44 to 50 s each on one H100.", "relaxations at each charge, in r²SCAN at the searches' cutoff, in our DFT code, 6 runs (106 atoms): 116 to 670 s each on 4 vCPUs (AMD EPYC 9755).", "relaxations of the film with the guest taken out, in r²SCAN at the searches' cutoff, in our DFT code, 3 runs (105 atoms): 96 to 216 s each on 4 vCPUs (AMD EPYC 9755).", "single points in r²SCAN, with the search for lower states, in our DFT code (105 atoms): 46 s on 8 vCPUs (AMD EPYC 9755).", "single points in r²SCAN, then r²SCAN+rVV10, then PBEsol, with the search for lower states, in our DFT code, 8 runs (105 to 106 atoms): 49 to 314 s each on 8 vCPUs (AMD EPYC, AMD EPYC 9755).", "single points in HSE06, then DD-PBE0, with the search for lower states, in our DFT code, 2 runs (105 atoms): 14 to 19 s each on one H200.", "single points in HSE06, then DD-PBE0, with the search for lower states, in our DFT code, 6 runs (106 atoms): 15 to 24 s each on one H100.", "the free atom in r²SCAN, in our DFT code (1 atoms): 21 s on 8 vCPUs (AMD EPYC).", "the free atom in r²SCAN+rVV10, in our DFT code (1 atoms): 33 s on 8 vCPUs (AMD EPYC).", "the free atom in PBEsol, in our DFT code (1 atoms): 8 s on 8 vCPUs (AMD EPYC).", "the free atom in HSE06, in our DFT code (1 atoms): 29 s on 8 vCPUs (AMD EPYC).", "the free atom in DD-PBE0, in our DFT code (1 atoms): 78 s on 8 vCPUs (Intel Xeon).", "the guest's own crystal, relaxed in r²SCAN, in our DFT code (2 atoms): 21 s on 8 vCPUs (AMD EPYC).", "the guest's own crystal, relaxed in r²SCAN+rVV10, in our DFT code (2 atoms): 26 s on 8 vCPUs (AMD EPYC).", "the guest's own crystal, relaxed in PBEsol, in our DFT code (2 atoms): 16 s on 8 vCPUs (AMD EPYC)."]}